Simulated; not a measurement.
{"formula": "Sc4MgAgIn2", "space_group": "R-3m", "property": "orbital make-up of the electronic states", "method": {"name": "r²SCAN, with Löwdin's projections of the states", "program": "our DFT code", "known_error": "In our tests on 61 crystals, our DFT code and VASP agreed within 0.05 eV on a centre and 1 point on a share nine times in ten, but another choice of orbitals often changes a share by 10 to 60% of itself, and typically moves a centre by 0.1 eV, or by 0.3 for an early metal's d and 0.7 for a metal's p."}, "notes": ["Our DFT code projects the states on free atoms' orbitals, made orthogonal by Löwdin's method, and our own script averages over energy, so counts and shares are approximate.", "A shell's centre is the mean energy of the middle 80% of its filled states, over all its element's atoms, and its marks are the means around their 10% and 90% points. Its count includes its share of the bonds, so a formally empty shell has one too.", "Energies are from the Fermi level, and states are counted down to −12 eV, or −17 for Sc 3d, In 5s and In 5p. A shell may have gaps between its marks, so its centre is a mean and needn't be a level. Weight in a distant band can pull a mark far out, and the centre too.", "Densities of states are of both spins, and are converged to about 5%, except beside narrow peaks and in dips. Those at the Fermi level are averaged over about 0.1 eV, so beside a steep edge they take in its tail.", "The rest of the states lies in shells that aren't named, such as most elements' outer s, or in no orbital, as between the atoms. Most metals' empty p shells aren't projected on, so their neighbours' counts and shares take in part of that weight.", "The d shell of Sc is wide enough to take in part of the neighbours' states, so its weight in the filled states and at the Fermi level can be too high.", "These states are calculated without spin–orbit coupling, which would split In 5p."], "caution": "The crystal's structure or ground state is in some doubt; see the notes after the results.", "structure": {"cell": {"a": 4.977, "c": 24.385}, "sites": [["Sc", "6c", 0, 0, 0.1292], ["Sc", "6c", 0, 0, 0.3802], ["Mg", "3a", 0, 0, 0], ["Ag", "3b", 0, 0, 0.5], ["In", "6c", 0, 0, 0.2548]], "relaxed_in": "r²SCAN", "starting_structure": "a calculated one from the Alexandria database"}, "values": {"filled_shells": {"Sc 3d": {"electrons_per_atom": 1.9, "centre_eV": -1.55, "lower_mark_eV": -4.6, "upper_mark_eV": -0.2}, "Ag 4d": {"electrons_per_atom": 9.7, "centre_eV": -5.28, "lower_mark_eV": -5.5, "upper_mark_eV": -4.8}, "In 5s": {"electrons_per_atom": 1.3, "centre_eV": -6.13, "lower_mark_eV": -7.3, "upper_mark_eV": -3.5}, "In 5p": {"electrons_per_atom": 3.1, "centre_eV": -2.27, "lower_mark_eV": -4.5, "upper_mark_eV": -0.9}}, "states_at_the_fermi_level_per_eV_per_atom": 0.83, "mean_states_per_eV_per_atom_in_ranges_from_the_fermi_level": {"−1.5 to 0 eV": 0.58, "−0.3 to 0 eV": 0.57, "0 to 0.3 eV": 1.09, "0 to 1.5 eV": 1.21}, "shares_at_the_fermi_level_percent": {"Sc 3d": 84, "In 5p": 2, "Ag 4d": 2, "the rest": 12}, "states_at_the_fermi_level_per_eV_per_atom_of_its_element": {"Sc 3d": 1.39, "Ag 4d": 0.12, "In 5s": 0.01, "In 5p": 0.07}}, "ground_state": {"method": "r²SCAN", "program": "our DFT code", "energy_above_hull_meV_per_atom": 18, "magnetic_order": "ferromagnetic", "kind_of_order_is_decided_in_this_method": false}, "notes_on_the_results": {"notes": ["Within 1.5 eV of the Fermi level the density of states, per eV and atom and averaged over about 0.1 eV, is highest (1.76) at +1.35 eV. Within 1.5 eV of the Fermi level it is lowest (0.45) at −0.30 eV.", "The remaining notes are on the crystal's structure and ground state.", "The magnetic order is undecided, since the lowest states are too close to rank with confidence. DFT often gives a metal weak moments that the real one lacks, so this one's may not be real."]}, "run_times": {"this_property": ["Our DFT code, r²SCAN single point with density of states (8 atoms, 9×9×9 k-mesh, 16×16×16 k-mesh for the density of states, spin-polarised): 82 s on 16 vCPUs (AMD EPYC)."]}}